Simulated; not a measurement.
{"formula": "K2TeBr4", "space_group": "I4/mmm", "property": "relaxed structure and formation energy", "method": {"name": "r²SCAN+rVV10", "program": "dft"}, "notes": ["A learned potential took the relaxation's first steps, and DFT finished it. No distortion of lower symmetry was looked for, except any that an order of spins or orbitals brings, so the crystal may be unstable against one.", "The values with spin–orbit coupling rest on a further run, with no atom moved. All the others leave it out.", "The hull is built from a list of measured and predicted phases of these elements, in the same method. Most of those were relaxed by a learned potential and then loosely by DFT, which in a few left the potential's cell as it was.", "The formation energy is relative to bcc K, trigonal Te and solid Br₂.", "Our list of phases has no other structure of this formula, so none was compared.", "The gap of a halide in r²SCAN+rVV10 is typically 25 to 35% too narrow, by our tests."], "structure": {"cell": {"a": 7.632, "c": 8.272}, "sites": [["K", "4d", 0, 0.5, 0.25], ["Te", "2a", 0, 0, 0], ["Br", "8h", 0.2559, 0.2559, 0]], "relaxed_in": "r²SCAN+rVV10", "before_relaxation": {"source": "a calculated one from the Alexandria database", "space_group": "I4/mmm", "cell": {"a": 7.824, "c": 8.766}, "sites": [["K", "4d", 0, 0.5, 0.25], ["Te", "2a", 0, 0, 0], ["Br", "8h", 0.2512, 0.2512, 0]]}}, "values": {"formation_energy_eV_per_atom": -1.263, "energy_above_hull_meV_per_atom": 45, "cohesive_energy_eV_per_atom": 2.73, "band_gap_eV": 1.89, "gap_is_direct": false, "least_direct_gap_eV": 2.01, "density_g_per_cm3": 3.62, "volume_Å3_per_atom": 34.42, "magnetic_order": "none", "formation_energy_with_spin_orbit_eV_per_atom": -1.261, "band_gap_with_spin_orbit_eV": 1.9, "least_direct_gap_with_spin_orbit_eV": 2.02, "dimensions_of_bonding": 3, "is_polar": false, "nearest_neighbours_Å": {"Te–Br": 2.76, "K–Br": 3.4}, "neighbours": {"K": "8 Br at 3.40 Å [KBr₈ cube]", "Te": "4 Br at 2.76 Å [TeBr₄ square]", "Br": "1 Te at 2.76 Å and 4 K at 3.40 Å"}, "lowest_mixture_of_other_formulas": [{"formula": "K2TeBr6", "space_group": "P2_1/c", "share_of_atoms": 0.643, "formation_energy_eV_per_atom": -1.154, "structure_is_from": "the Materials Project"}, {"formula": "KBr", "space_group": "Fm-3m", "share_of_atoms": 0.286, "formation_energy_eV_per_atom": -1.979, "structure_is_from": "the Materials Project"}, {"formula": "Te", "share_of_atoms": 0.071}], "energy_above_that_mixture_meV_per_atom": 45}, "notes_on_the_results": {"notes": ["The relaxed crystal is itself among the listed phases, one from Alexandria.", "No moments survive from a start with parallel spins.", "The band gap is indirect, from the zone-boundary point k = (0, 0, 1) to a point near k = (0.55, 0, 0.04). The least direct gap lies at a point near k = (0.61, 0, 0). Here k is in the reciprocal axes of the conventional cell."], "on_the_method": {"known_error": "On compounds with a large volume per atom in our tests, it missed measured formation enthalpies by 0.06 eV per atom and volumes by 1.7% on average. Its competing phases and elements may have used any of our builds. Put on one zero, their energies agreed within 0.13 meV per atom in nine of ten, but about one magnetic run in fifty ended in another state."}}, "run_times": {"relaxation_and_ground_state": ["The learned potential PET-MAD, first guess at the structure, which DFT may not use (7 atoms): 10 s on 4 vCPUs (AMD EPYC).", "r²SCAN+rVV10 single point, 3 runs (7 atoms): from 6 s (3×3×3 k-mesh) to 10 s (192 k-points) on 4 vCPUs (Intel Xeon), summing to 23 s.", "r²SCAN+rVV10 relaxation (7 atoms, 45 k-points, 6 steps): 15 s on 4 vCPUs (Intel Xeon).", "r²SCAN+rVV10 single point with band energies, 3 runs (7 atoms, 45 k-points): from 6 s (bands at 27 k-points) to 10 s (bands at 35 k-points) on 4 vCPUs (Intel Xeon), summing to 24 s.", "r²SCAN+rVV10+SOC single point with band energies (7 atoms, 3×3×3 k-mesh, bands at 11 k-points): 9 s on 16 vCPUs (Intel Xeon).", "Together these used 7.2 vCPU-minutes."]}}